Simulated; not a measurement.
{"formula": "SrMg3Pd", "space_group": "Pm-3m", "property": "Bader charges", "method": {"name": "r²SCAN, with Bader's analysis of the density", "program": "our DFT code", "known_error": "In our tests on over 100 crystals, our DFT code's and VASP's mean charges of an element differed by 0.01 e in the median, and by about 0.3 e at most, in perchlorates, where our DFT code's match a calculation with all the electrons."}, "notes": ["A Bader charge is not an oxidation state: in a salt it's usually smaller, and in an alloy it also counts how the atoms share the space.", "Our own script averages the atoms' charges, and gives any maximum of the density on a bond between two like atoms of a non-metal or metalloid to those atoms."], "caution": "Some of these results are doubtful; see the notes after them.", "structure": {"cell": {"a": 5.108}, "sites": [["Sr", "1a", 0, 0, 0], ["Mg", "3c", 0, 0.5, 0.5], ["Pd", "1b", 0.5, 0.5, 0.5]], "relaxed_in": "r²SCAN", "starting_structure": "a calculated one from the Alexandria database"}, "values": {"mean_charges_e": null}, "ground_state": {"method": "r²SCAN", "program": "our DFT code", "energy_above_hull_meV_per_atom": 73, "magnetic_order": "ferromagnetic"}, "notes_on_the_results": {"notes": ["A run for this analysis departs from the ground state's: a moment differs by 0.36 μB. So one of the two isn't converged, or they are in different states. For that reason its figures, which follow, don't count as the crystal's values.", "Bader charges, in e, as each element's mean: Sr +1.23, Mg +1.11 and Pd −4.56.", "The atoms' regions have mean volumes, in Å³, of: Sr 24.6, Mg 13.7 and Pd 67.5.", "The remaining notes are on the crystal's structure and ground state.", "DFT often gives a metal weak moments that the real one lacks, so this one's may not be real."]}, "run_times": {"this_property": ["Our DFT code, r²SCAN single point with Bader charges, 2 runs (5 atoms, 686 k-points, spin-polarised): 51 to 68 s each on 4 vCPUs (Intel Xeon)."]}}